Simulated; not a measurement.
{"formula": "Tl2SmP2S7", "space_group": "C2/c", "property": "relaxed structure and formation energy", "method": {"name": "r²SCAN+rVV10", "program": "our DFT code"}, "notes": ["The values with spin–orbit coupling rest on a further run, with no atom moved. All the others leave it out. In our tests on six compounds, our DFT code and VASP differed by 0.01 eV per atom on average in the coupling's effect on the formation energy.", "The hull is built from a list of measured and predicted phases of these elements, in the same method. Most of those were relaxed by a learned potential and then loosely by DFT, which in a few left the potential's cell as it was.", "A label such as Tl1 counts that element's sites, in the structure's order.", "Sm is calculated as trivalent, with its 4f electrons held in the core, so their moment and levels are left out. Its PAW file is pslibrary's, regenerated with an added f projector that was set by agreement with VASP.", "Holding 4f in the core leaves false steps in formation energy from one lanthanide to the next. The energy above the hull mostly cancels these steps. A frozen 4f shell overstates the lanthanides' contraction. In our r²SCAN tests against measured cells, insulators' volumes were typically 2% too large with Pr or Nd and 1 to 2% too small with Dy to Tm, against 0.5% too large with Y, La or Lu. Sm's empty 4f level may really lie below the conduction band, and narrow the gap.", "The gap in r²SCAN+rVV10 is usually too narrow, unless a real 4f level lies inside it.", "Its values with spin–orbit coupling are our DFT code's without it, plus the changes that VASP finds in r²SCAN, since our DFT code can't add it with our PAW files that hold 4f electrons in the core."], "caution": "Some of these results are doubtful; see the notes after them.", "values": {"formation_energy_eV_per_atom": -0.9, "energy_above_hull_meV_per_atom": 0, "band_gap_eV": 2.45, "gap_is_direct": false, "least_direct_gap_eV": 2.47, "density_g_per_cm3": 4.7, "volume_Å3_per_atom": 24.88, "magnetic_order_without_4f_moments": "none", "formation_energy_with_spin_orbit_eV_per_atom": -0.876, "band_gap_with_spin_orbit_eV": 2.4, "least_direct_gap_with_spin_orbit_eV": 2.42, "dimensions_of_bonding": 3, "is_polar": false, "nearest_neighbours_Å": {"P–S": 2.0, "Sm–S": 2.84, "Tl–S": 3.15}, "neighbours": {"Tl1": "9 S at 3.21 to 3.56 Å [1 more S at 3.95 Å]", "Tl2": "8 S at 3.15 to 3.65 Å [1 more S at 3.78 Å]", "Sm": "8 S at 2.84 to 3.32 Å", "P1": "3 S (1 at 2.00 and 2 at 2.03 Å) and 1 P at 2.20 Å", "P2": "4 S (1 at 2.03, 2 at 2.04 and 1 at 2.06 Å)", "S1": "1 P at 2.00 Å, 3 Tl (1 at 3.23, 1 at 3.31 and 1 at 3.39 Å) and 1 Sm at 3.32 Å", "S2 and S5": "1 P at 2.03 to 2.04 Å, 1 Sm at 2.85 to 2.87 Å and 2 Tl at 3.21 to 3.56 Å", "S3, S4 and S7": "1 P at 2.03 to 2.04 Å, 1 Sm at 2.84 to 2.89 Å and 3 Tl at 3.15 to 3.65 Å", "S6": "1 P at 2.06 Å, 2 Sm at 2.91 and 3.03 Å and 1 Tl at 3.32 Å"}, "shortest_distances_of_other_pairs_Å": {"Sm–P": 3.38, "Tl–P": 3.48}, "lowest_mixture_of_other_formulas": [{"formula": "SmPS4", "space_group": "I4_1/acd", "share_of_atoms": 0.5, "formation_energy_eV_per_atom": -1.26, "structure_is_from": "the Materials Project"}, {"formula": "Tl4P2S6", "space_group": "Pbca", "share_of_atoms": 0.5, "formation_energy_eV_per_atom": -0.497, "structure_is_from": "the Materials Project"}], "energy_above_that_mixture_meV_per_atom": -22}, "structure": {"cell": {"a": 22.759, "b": 6.687, "c": 18.501, "beta": 122}, "sites": [["Tl", "8f", 0.0105, 0.0292, 0.38], ["Tl", "8f", 0.1828, 0.499, 0.5256], ["Sm", "8f", 0.154, 0.4581, 0.735], ["P", "8f", 0.0487, 0.4741, 0.8126], ["P", "8f", 0.1655, -0.0023, 0.6349], ["S", "8f", 0.0171, 0.477, 0.895], ["S", "8f", 0.1005, 0.2238, 0.8158], ["S", "8f", 0.1017, 0.281, 0.3131], ["S", "8f", 0.099, 0.2326, 0.5806], ["S", "8f", 0.1056, 0.2527, 0.1009], ["S", "8f", 0.2207, 0.0501, 0.7644], ["S", "8f", 0.2323, 0.0151, 0.0937]], "relaxed_in": "r²SCAN+rVV10", "before_relaxation": {"source": "a calculated one from the Materials Project", "space_group": "C2/c", "cell": {"a": 23.091, "b": 6.791, "c": 18.978, "beta": 121.19}, "sites": [["Tl", "8f", 0.0111, 0.0246, 0.3807], ["Tl", "8f", 0.1823, 0.4988, 0.5261], ["Sm", "8f", 0.1548, 0.4619, 0.7352], ["P", "8f", 0.0483, 0.4779, 0.8107], ["P", "8f", 0.1669, 0.0021, 0.6375], ["S", "8f", 0.0184, 0.4807, 0.8935], ["S", "8f", 0.0995, 0.231, 0.8127], ["S", "8f", 0.1012, 0.2815, 0.3108], ["S", "8f", 0.1015, 0.2351, 0.5845], ["S", "8f", 0.1081, 0.2473, 0.1049], ["S", "8f", 0.2204, 0.0587, 0.7627], ["S", "8f", 0.2343, 0.0135, 0.0985]]}}, "notes_on_the_results": {"notes": ["DFT reaches this structure both by itself and after a learned potential has taken the relaxation's first steps. No distortion of lower symmetry was looked for, except any that an order of spins or orbitals brings, so the crystal may be unstable against one.", "Its formula gives only the ratio of its atoms. Judged by their distances, some form P2S6 groups.", "Through its 9 S, Tl1 shares faces with 2 Tl and 2 Sm, edges with 1 Tl and 3 P, and corners with 6 Tl, 3 Sm and 3 P. Through its 8 S, Tl2 shares faces with 1 Tl and 1 Sm, edges with 2 Tl, 2 Sm and 3 P, and corners with 6 Tl, 2 Sm and 2 P. Through its 8 S, Sm shares faces with 3 Tl, edges with 2 Tl and 3 P, and corners with 5 Tl, 2 Sm and 2 P. Through its 3 S, P1 shares edges with 3 Tl and 1 Sm, and corners with 2 Tl and 1 Sm. Through its 4 S, P2 shares edges with 3 Tl and 2 Sm, and corners with 3 Tl and 1 Sm.", "The formation energy is relative to hcp Tl, rhombohedral Sm, black P (measured enthalpies usually start from red P or else from white P, which lies higher) and orthorhombic S₈.", "Learned potentials relaxed some other structures of this formula and put them higher, and DFT didn't calculate them, so one may still be lower. The nearest is in space group C2/m, and is estimated to lie about 5 meV per atom higher.", "The relaxed crystal is itself among the listed phases, one from the Materials Project, and the Materials Project or the COD lists a sample in its space group.", "No moments survive from a start with parallel spins.", "The band gap is indirect, from a point near k = (0.58, 0, 0.13) to a point near k = (0.25, 0, 0.2). At their nearest, the two edges' k-points lie 0.09 Å⁻¹ apart. The least direct gap lies at a point near k = (0.42, 0, 0.2). Here k is in the reciprocal axes of the conventional cell.", "In VASP's r²SCAN, the gap with spin–orbit coupling is 2.42 eV, against 2.47 eV without it."], "on_the_method": {"known_error": "On compounds with a large volume per atom in our tests, it missed measured formation enthalpies by 0.06 eV per atom and volumes by 1.7% on average. Its competing phases and elements may have used any of our builds. Put on one zero, their energies agreed within 0.13 meV per atom in nine of ten, but about one magnetic run in fifty ended in another state."}}, "run_times": {"relaxation_and_ground_state": ["The learned potential PET-OMat, first guess at the structure, which DFT may not use (48 atoms): 16 s on 4 vCPUs (AMD EPYC).", "Our DFT code, r²SCAN+rVV10 single point, 2 runs (48 atoms, 10 k-points, spin-polarised): 23 to 25 s each on 16 vCPUs (AMD EPYC).", "Our DFT code, r²SCAN+rVV10 relaxation, 4 runs (48 atoms): from 21 s (36 k-points, 2 steps) to 51 s (9 k-points, 6 steps) on 16 vCPUs, summing to 2.6 min.", "Our DFT code, r²SCAN+rVV10 single point with band energies, 3 runs (48 atoms, 10 k-points): from 22 s (bands at 17 k-points) to 45 s (bands at 33 k-points) on 16 vCPUs (AMD EPYC), summing to 98 s."]}}